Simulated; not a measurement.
{"step": "RuF5* + H* → RuF4* + HF*", "face": "CsCl-type RuSi(110)", "about": "Part of a network of reactions for the thermal atomic layer deposition of RuSi on itself. The slab was cut from the crystal at rev-vdW-DF2's lattice (a = 2.931 Å), and is 6.3 Å thick, with its lowest 50% of atoms held and Ru and Si outermost. In rev-vdW-DF2 it had the lowest surface energy of 8 endings of 5 low-index faces that aren't polar, each in its smallest cell, at chemical potentials midway between those of the film's equilibria with its two neighbouring solids. In rev-vdW-DF2's tests of this slab with Cl, CO and an adatom, a finer k-mesh than the energies' moved an energy of adsorption by up to 0.03 eV (1.5%), a wider cell (where the site was the same) by 0.02 eV (1.1%), and more held layers by 0.04 eV (2.2%), where the percentages are of those energies' mean size. The film is taken to be this form of the crystal, though it may grow in another, or be amorphous.", "method": "Plane-wave PAW DFT in our DFT code. rev-vdW-DF2 made the structures and vibrations, from starts that learned potentials proposed, and r²SCAN+rVV10, optB88-vdW and RPBE are single points on those structures. optB88-vdW is close kin to rev-vdW-DF2, so their agreement shows little, and RPBE has no dispersion, so it binds large fragments too weakly. A star marks what is adsorbed. Each fragment is alone in its cell on a clean face, where a film that grows is crowded and rough. Energies are electronic, with no zero-point energy unless they say so. The slab is Ru32Si32, with its lowest 32 atoms held, in a cell of 0.97 nm² by 25 Å, with a dipole correction. Its k-mesh is 2×2 shifted for structures and 3×3 for energies, which are extrapolated from a Gaussian smearing of 0.2 eV. Each energy had a search for lower electronic states. rev-vdW-DF2's also tested for a magnet, and the other methods have spin only where it found one. Reactants and products are each at their lowest found, and apart, from runs that aren't among those timed here. For a metal complex that any cycle doses, a whole silane, H2, O2, O3 and N2O, that is only among the forms in which it lands from the gas.", "search": "The learned potential PET-MAD began 36 scans and 80 guesses with the bonds half made, and refined the lowest. Another learned potential climbed from 32 copies of the lowest tops.", "known_errors": ["Against 9 binding energies of H, O and small molecules on Ru, Rh and Ir, derived from measurements, the mean absolute error was 0.33 eV (29% of the mean size) in rev-vdW-DF2, 0.49 (43%) in r²SCAN+rVV10, 0.33 (29%) in optB88-vdW and 0.29 (25%) in RPBE. In rev-vdW-DF2, all of them were too strong. RPBE's error is mostly that of NH₃ and two alkanes, which it binds too weakly or not at all. In rev-vdW-DF2, 7 differences between them of over 0.2 eV (0.61 on average) were 25% off, and 100% had the right sign. So rev-vdW-DF2 missed our pass mark (0.2 eV and 25%, with differences under 50% off and 85% right in sign). Trends between faces are barely tested. No measured case had a halogen, a precursor or a large ligand, or was on Mo or a compound.", "In all 26 whole reactions that were checked against tabulated enthalpies (of metal halides, carbonyls and RuO₄), all four methods put the way from the gaseous precursor to the film too far uphill, by a mean 1.6 to 1.9 eV a molecule (47% to 57% of the mean size). Their spread doesn't show this error, and how it's shared among the steps is unknown.", "A random 162 steps were searched again on PET-MAD alone, about three times as hard and from another seed. In rev-vdW-DF2 its top was over 0.1 eV lower (about 14% of a typical barrier) in 24, and that much higher in 11. Only 10 of the lower ones were converged saddles that lead to the products, and those were at most 0.5 eV lower.", "As a test of the program alone, VASP made r²SCAN+rVV10 single points on the same structures for 1099 steps of smaller fragments without spin. Its barriers differed from our DFT code's by a mean 0.004 eV (0.6% of their mean size), and by at most 0.03."], "outcome": "Its barrier is unknown, which doesn't show that the step is slow. DFT converged no saddle on the lowest proposed path, and gave no sound estimate of its top.", "reaction_energy_eV": {"rev-vdW-DF2": 0.1, "r²SCAN+rVV10": 0.66, "optB88-vdW": 0.2, "RPBE": 0.31, "range": "0.56 eV, 176% of their mean size (0.56 eV without RPBE)", "signs": "agree"}, "run_times": ["a search for a fragment's poses with the learned potential PET-MAD (70 atoms): 726 s on 16 vCPUs (Intel Xeon).", "a search for a step's saddles with the learned potential PET-MAD (71 atoms): 2,578 s on 16 vCPUs (AMD EPYC).", "rev-vdW-DF2 search for a saddle and its ends in our DFT code, with the learned potential PET-MAD choosing the steps (71 atoms): 2,567 s on 16 vCPUs (AMD EPYC).", "rev-vdW-DF2 relaxation of a slab in our DFT code (64 atoms): 22 s on 16 vCPUs (AMD EPYC).", "rev-vdW-DF2 single point on a slab in our DFT code, with a search for lower electronic states, 2 runs (64 atoms): 13 to 132 s each on 16 vCPUs (AMD EPYC).", "r²SCAN+rVV10 single point on a slab in our DFT code, with a search for lower electronic states (64 atoms): 57 s on 16 vCPUs (AMD EPYC).", "optB88-vdW single point on a slab in our DFT code, with a search for lower electronic states (64 atoms): 25 s on 16 vCPUs (AMD EPYC).", "RPBE single point on a slab in our DFT code, with a search for lower electronic states (64 atoms): 15 s on 16 vCPUs (AMD EPYC).", "searches for saddles and their ends with a learned potential, and not DFT (71 atoms): 29 s on one shared H100.", "rev-vdW-DF2 relaxation of a held top in our DFT code, with the learned potential PET-MAD choosing the steps (71 atoms): 147 s on 16 vCPUs (AMD EPYC)."]}